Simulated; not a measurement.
{"formula": "Y2Hf2O5S2", "space_group": "I4/mmm", "property": "refractive index and optical absorption", "method": {"name": "r²SCAN by independent particles, moved to HSE06's gap, without excitons, local fields, phonons or spin–orbit coupling", "program": "dft", "known_error": "In our tests on 54 crystals with direct gaps over 1.2 eV, it missed the refractive index measured below the gap by 3% on average, while Abbe numbers were about a quarter too high, and absorption near the edge was often only half the measured."}, "notes": ["The onsets share the error of HSE06's gap. In our tests on 150 semiconductors to which it gave 1 to 4 eV, HSE06 missed the measured gap by 0.3 eV on average, and was up to about 1 eV too narrow in ionic ones.", "Coordinates of k are in the reciprocal axes of the conventional cell.", "The remaining notes are on the crystal's structure and ground state.", "The gap in r²SCAN is typically 20 to 30% too narrow, by our tests."], "structure": {"cell": {"a": 3.91, "c": 23.669}, "sites": [["Y", "4e", 0, 0, 0.328], ["Hf", "4e", 0, 0, 0.0821], ["O", "2a", 0, 0, 0], ["O", "8g", 0, 0.5, 0.1071], ["S", "4e", 0, 0, 0.2073]], "relaxed_in": "r²SCAN", "starting_structure": "a calculated one from the Alexandria database"}, "values": {"refractive_index_at_long_wavelengths": 2.18, "electronic_permittivity": 4.74, "refractive_index_at_589_nm": 2.24, "refractive_index_at_589_nm_by_polarisation": {"across c": 2.25, "along c": 2.24}, "birefringence_at_long_wavelengths": 0.0, "birefringence_at_589_nm": 0.006, "abbe_number": 25, "onset_of_direct_absorption_at_1_per_μm_eV": 3.78, "onset_above_band_gap_eV": 0.23, "onset_of_direct_absorption_at_10_per_μm_eV": 4.88, "direct_absorption_at_589_nm_per_μm": 0, "efficiency_of_an_ideal_solar_cell_0.5_μm_thick_by_direct_absorption_percent": 0.3}, "ground_state": {"method": "r²SCAN", "program": "dft", "energy_above_hull_meV_per_atom": 26, "magnetic_order": "none"}, "notes_on_the_results": {"notes": ["Every transition is moved up by 0.56 eV, which makes the least direct gap 3.54 eV, as in HSE06. That is also its band gap.", "The transition across r²SCAN's least direct gap, at the zone-boundary point k = (0, 0, 1), is forbidden or nearly so: its Kane energy 2|p|²/m is under 0.01 eV. The first transition at that point whose mean Kane energy is 1 eV or more lies 0.24 eV higher.", "Some polarisation reaches 1 per μm at 3.76 eV, and at 4.57 eV all of them do, a spread of 0.81 eV. By axis, it is first reached at 3.76 eV across c and 4.57 eV along c.", "Up to 11 eV, the mean ε₂, smoothed, has peaks of 9.4 at 6.5 eV and 7.1 at 7.9 eV."]}, "run_times": {"this_property": ["HSE06 single point with band energies (11 atoms, 49 k-points, bands at 1 k-point): 16 s on 16 vCPUs (AMD EPYC).", "r²SCAN single point with independent-particle optics, 2 runs (11 atoms, 100 k-points): 12 s (1 k-point for the optics, 39 empty bands) and 2.9 min (58 empty bands) on 4 vCPUs (AMD EPYC).", "Together these used 17 vCPU-minutes."]}}